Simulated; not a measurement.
{"formula": "Sc2HfRh9", "space_group": "P4/mmm", "property": "optical response and colour of a metal", "method": {"name": "r²SCAN", "program": "dft", "known_error": "In our tests on 21 metals, its reflectance near 633 nm missed the measured one by 4 percentage points in the median, but by 19 to 28 in copper, TiN and AuAl₂, and in an earlier test by 38 in VN."}, "notes": ["The spectrum is that of independent particles, without local fields or spin–orbit coupling. The free electrons' damping isn't calculated, but taken as 0.1 eV. The transitions between bands are smeared by 0.1 eV, and their lifetimes, which would smooth peaks and dips, are left out.", "A reflectance is a flat surface's at normal incidence, and the colour is that of its mirror reflection in daylight. They and ε are means over polarisations. The film is free-standing and has that mean ε, and the sunlight is AM1.5G. The sphere is far smaller than the wavelength, and a value for a range is a mean over photon energy. The dip is the lowest clear local minimum from 390 to 750 nm, and its place is only rough.", "The lowest plasmon is taken as the first energy at which ε₁ rises through zero with an ε₂ under 2, or under 5 if that zero is sharp. The strongest peak of energy loss can lie far higher. Over 8 eV ε₁ often grazes zero, so the plasmon can be many eV wide, and another zero could have counted. Its energy hasn't been tested against measurement."], "values": {"unscreened_plasma_energy_of_free_electrons_eV": 5.73, "least_unscreened_plasma_energy_over_polarisations_eV": 5.62, "polarisation_of_plasmon_and_onset": "none, as they are those of the mean ε", "lowest_plasmon_eV": 9.89, "interband_onset_eV": null, "reflectance_percent": {"450 nm": 48, "550 nm": 69, "633 nm": 74, "650 nm": 75}, "permittivity_at_633_nm": {"ε1": -20, "ε2": 23}, "dip_in_reflectance": {"wavelength_nm": 470, "reflectance_percent": 46}, "interband_ε2": {"0.5 eV": 29, "0.75 eV": 45, "1 eV": 70, "1.25 eV": 68, "1.5 eV": 52, "2 eV": 21, "3 eV": 18, "5 eV": 10}, "plasmonic_quality_−ε1/ε2_at_633_nm": 0.87, "colour_CIELAB": {"L*": 86, "a*": 1, "b*": 17, "C*": 17}, "sunlight_absorbed_by_an_opaque_piece_percent": 31, "daylight_through_a_10_nm_film_percent": 24, "width_of_hyperbolic_range_eV": 0.0, "absorption_of_a_small_sphere_in_water_um2_per_um3": {"400 to 700 nm": 15, "700 to 1350 nm": 2.3}, "mean_interband_ε2_from_800_to_2500_nm": 56}, "structure": {"cell": {"a": 3.906, "c": 11.693}, "sites": [["Sc", "2g", 0, 0, 0.3335], ["Hf", "1a", 0, 0, 0], ["Rh", "1c", 0.5, 0.5, 0], ["Rh", "2e", 0, 0.5, 0.5], ["Rh", "2h", 0.5, 0.5, 0.3339], ["Rh", "4i", 0, 0.5, 0.1667]], "relaxed_in": "r²SCAN", "starting_structure": "a guess, made by putting other elements into another crystal's structure, and relaxing or resizing it with learned potentials"}, "ground_state": {"method": "r²SCAN", "program": "dft", "energy_above_hull_meV_per_atom": 0, "magnetic_order": "none"}, "notes_on_the_results": {"notes": ["The free electrons' plasma energy is 5.73 eV (5.8 across c and 5.6 along c). The mean ε₁ first rises through zero at 0.73 eV, but with an ε₂ of 51 that is too damped to count as a plasmon. The lowest zero that is sharp, or has little loss, is the plasmon at 9.89 eV.", "Up to 8 eV, the mean ε₂ of the transitions between bands has local peaks of 74 at 1.1 eV, 18 at 3.0 eV and 22 at 3.9 eV. It is already over 1 at 0.3 eV, the lowest energy that is looked at, so no onset is given. A clear window, in which it stays under 1 just above the plasmon, is looked for only where the plasmon lies under 5 eV.", "Between 0.5 and 5 eV, a small sphere of it in water absorbs with its most prominent peak at 3.34 eV, where its cross-section for each volume is 27 μm² per μm³ and ε is −0.60 + 12i. By 5 eV that cross-section has risen further, to 44. The sphere's plasmon needs ε₁ near −3.5 and a small ε₂.", "From 1.06 eV to 1.11 eV, ε₁ is negative for one polarisation and positive for another. But to count as hyperbolic it has to be larger in size than ε₂ in both, and no such range is 0.05 eV wide. Within that stretch it comes nearest at 1.09 eV, where ε is 3.2 + 78i across c and −3.3 + 74i along c."]}, "run_times": {"this_property": ["r²SCAN single point with independent-particle optics (12 atoms, 324 k-points, 162-point k-mesh for the optics, 219 bands, k·p interpolation between the k-points): 5.2 min on 4 vCPUs (AMD EPYC)."]}}